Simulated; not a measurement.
{"formula": "Dy4Si2O7S3", "space_group": "I4_1/amd", "property": "band gap under pressure", "method": {"name": "r²SCAN, from cells of slightly less and more volume with the shape and atoms relaxed, at 0 K", "program": "our DFT code", "known_error": "In our tests of r²SCAN on nine mostly stiff crystals without moments, the gap's dE/d ln V was on average 1.0 eV from the measured one and its dE/dP 7 meV per GPa, though a soft crystal's error per GPa can be many times that; none of those tests used our PAW files with 4f in the core."}, "notes": ["With 4f held in the core, the band edges are those of the other electrons, and the real crystal may have a 4f level between them.", "The remaining notes are on the crystal's structure and ground state.", "Dy is calculated as trivalent, with its 4f electrons held in the core, so their moment and levels are left out. Its PAW file is pslibrary's, regenerated with an added f projector that was set by agreement with VASP.", "The gap in r²SCAN is usually too narrow, but the 4f levels that are left out, above all Pr's and Tb's, can really lie inside a wide gap, and make the real one narrower still."], "caution": "Some of these results are doubtful; see the notes after them.", "structure": {"origin_choice": 2, "cell": {"a": 11.644, "c": 13.615}, "sites": [["Dy", "16g", 0.1722, 0.4222, 0.875], ["Dy", "16h", 0, 0.0134, 0.3408], ["Si", "16h", 0, 0.1247, 0.0961], ["O", "8e", 0, 0.25, 0.1484], ["O", "16h", 0, 0.0173, 0.1738], ["O", "32i", 0.1228, 0.1087, 0.0416], ["S", "4a", 0, 0.75, 0.125], ["S", "4b", 0, 0.25, 0.375], ["S", "16f", 0.3535, 0, 0]], "relaxed_in": "r²SCAN", "starting_structure": "a measured one from the Crystallography Open Database"}, "values": {"gap_slope_with_pressure_meV_per_GPa": 1.6, "gap_slope_with_log_volume_eV": -0.21, "least_direct_gap_slope_with_log_volume_eV": -0.21, "hydrostatic_bulk_modulus_GPa": 133}, "ground_state": {"method": "r²SCAN", "program": "our DFT code", "energy_above_hull_meV_per_atom": 0, "band_gap_eV": 3.06, "magnetic_order_without_4f_moments": "none"}, "notes_on_the_results": {"notes": ["With 2% less and more volume (steps of 0.02 in ln V), and the shape and atoms relaxed, the pressure changes by +2.77 and −2.54 GPa, which is a bulk modulus of 133 GPa. Each 1% of volume changes a by 0.34% and c by 0.31%.", "The r²SCAN gap changes by +3 meV when squeezed and by −5 meV when stretched, so dE/d ln V is −0.21 eV and dE/dP is 1.6 meV per GPa.", "The gap stays direct, so the least direct gap has nearly the same slope.", "Its elastic constants didn't settle whether the structure is mechanically stable, and these results are for it with its symmetry kept.", "A slope of under 1 eV in the volume is within the method's error, so even its sign is unsure."]}, "run_times": {"this_property": ["Our DFT code, r²SCAN relaxation in a fixed cell, 5 runs (64 atoms, 75 k-points): from 23 s (2 steps) to 2.1 min (6 steps) on 16 vCPUs, summing to 5.9 min.", "Our DFT code, r²SCAN single point with band energies, 3 runs (64 atoms, 16 k-points, bands at 25 k-points): 16 to 33 s each on 16 vCPUs, summing to 65 s.", "Together these used 1.9 vCPU-hours."]}}